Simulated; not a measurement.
{"material": "amorphous SiO₂/largely crystalline HfO₂ with an oxide layer of 75% Th and 25% Mg", "family": "dipole layers between amorphous silica and largely crystalline hafnia", "design": {"dopant": "Th", "codopant": "Mg", "share": 25}, "added_cations_1e14_per_cm2": {"Mg": 1.81, "Th": 5.44}, "method": "Learned potentials made this structure. NEP89 quenched the two films, and PET-MAD relaxed them, and then, with every mass set to 25 u, melted the middle of the stack at 5000 K, held it at 3200 K for 4.5 ps, cooled it to 1400 K in 9 ps and then to 100 K, and relaxed it. r²SCAN at 500 eV (PAW, Γ point, dipole correction) then relaxed it for up to 12 steps, towards 0.12 eV/Å. Atoms tagged 0 stayed where the potentials put them, and those tagged 2 moved as one body. The undoped stacks' and crystalline oxides' values were calculated beforehand in the DFT code, with the same PAW files. A threshold shift is the vacuum step of a blank, which is the same stack with a layer of HfO₂, less this stack's.", "check_against_measurements": "This method missed its check: for six elements, differences between mean shifts were 0.32 V off, where 0.25 was allowed and predicting no change gives 0.44. That supports a large change's direction, and not its size. The other quantities are unchecked. No measured shift was compared for Th.", "limits": "There is no silicon channel, gate metal or fixed charge, and the layer was put at the interface by hand. The potentials have no explicit long-range electrostatics. PET-MAD's energies favour large dipoles more than r²SCAN's do, so it probably exaggerates differences between layers. The slab's free faces can set its gap. The melt's height is fixed by an assumed volume for each oxide, which the added thickness mostly repeats.", "note": "This is one small glass. Its step scatters from glass to glass by 0.6 to 1.2 V, depending on the layer, so only the mean of many is a prediction. A state's shares are as the DFT code divides it among the atoms, and another division would give other shares.", "zero_of_the_shifts": "The blank only adds HfO₂ to HfO₂, which should shift nothing, yet its vacuum step lies 0.26 ± 0.05 V from that of the stack with no layer, for an unknown cause. So the zero of these shifts is unsure by about that much, and those from the blank were mostly more negative than the measured ones.", "threshold_shift_of_all_cells_V": {"mean": -0.426, "standard_error": 0.066, "cells": 126, "mean_from_the_stack_with_no_layer": -0.151}, "r2SCAN": {"vacuum_step_hafnia_less_silica_eV": -1.795, "slab_gap_eV": 3.763, "highest_filled_state_shares": {"Si": 0.03, "O": 0.95, "Hf": 0.0, "Th": 0.01, "Mg": 0.01}, "lowest_empty_state_shares": {"Si": 0.0, "O": 0.41, "Hf": 0.58, "Th": 0.0, "Mg": 0.0}, "threshold_shift_V": -0.046, "largest_force_left_eV_per_angstrom": 0.216, "dopants": {"Mg": {"effective_coordination_number": 4.41, "oxygen_bond_angstrom": 2.003, "share_of_its_oxygens_on_Si": 0.56, "share_of_its_oxygens_on_Hf": 0.22}, "Th": {"effective_coordination_number": 5.82, "oxygen_bond_angstrom": 2.36, "share_of_its_oxygens_on_Si": 0.55, "share_of_its_oxygens_on_Hf": 0.45}}, "Si_O_Si_bridges": 39, "oxygens_on_one_Si": 18, "O_O_bonds": 0}, "structure_from_the_learned_potentials": {"cell_angstrom": [10.5, 10.5, 30.0], "elements": "Si O O O O Si Si O O O Si O Si O O Si Si O Si Si O O O O O O O Si O O Si O O O O O O O Si O Si Si O O Si O Si O O O O Si O O O O Si O O O Si O O Si O O Si O O Si Si Si O O O O Hf O O Hf Hf O O O O O Hf O O O O O Hf O O O Hf O O O O O O Hf O O Hf Hf Hf O O O O O Hf O O Hf Hf Hf O O Hf O O Hf O O O O Hf Hf O O Hf O Hf O Hf Hf O Hf Hf O O O O O Th Mg Th Th O Th O O O Th O O O Mg O O Th O", "tags": "1111101001001000110101010100110100111100100110101001001000011110010110111121112112111211121211222122111121221212211111122222212121221122221222221111111111111111111111", "positions_angstrom": [[5.075, 2.68, 11.016], [4.551, 7.364, 12.325], [8.078, 7.657, 10.815], [0.058, 2.746, 14.363], [8.764, 4.446, 15.69], [1.683, 9.349, 6.195], [9.125, 6.836, 9.885], [3.358, 4.165, 8.791], [4.925, 0.256, 5.953], [9.82, 5.845, 10.945], [9.61, 0.079, 6.379], [5.833, 0.377, 8.419], [2.845, 4.149, 12.068], [0.012, 7.313, 9.071], [5.95, 8.423, 5.623], [5.747, 9.278, 8.689], [8.081, 2.365, 10.273], [0.312, 4.91, 12.871], [7.364, 8.308, 6.467], [4.257, 4.826, 14.812], [2.105, 6.207, 8.038], [2.182, 2.71, 12.194], [8.967, 1.576, 6.201], [9.998, 0.306, 15.243], [4.511, 8.769, 7.744], [5.298, 8.822, 10.185], [7.072, 8.589, 8.051], [4.584, 9.181, 6.15], [5.214, 1.575, 12.156], [8.204, 0.834, 10.813], [1.116, 0.447, 8.5], [3.003, 4.782, 13.619], [8.209, 4.13, 6.892], [3.106, 8.949, 5.472], [6.941, 7.086, 13.136], [8.006, 1.867, 14.309], [4.397, 4.061, 11.535], [3.345, 4.673, 16.204], [8.014, 2.541, 7.123], [8.266, 6.064, 8.792], [5.466, 7.414, 13.67], [0.682, 6.831, 7.667], [0.907, 7.991, 6.588], [10.07, 9.19, 11.257], [4.129, 7.829, 10.818], [1.533, 2.036, 8.485], [9.602, 1.513, 14.16], [8.243, 2.182, 8.695], [8.159, 4.593, 12.828], [2.145, 10.183, 7.507], [6.48, 2.259, 6.716], [9.102, 10.355, 11.749], [10.131, 0.107, 7.937], [10.202, 5.732, 7.011], [4.876, 6.33, 14.721], [7.892, 6.78, 6.298], [8.597, 5.654, 7.242], [3.987, 2.076, 7.525], [8.492, 9.428, 6.06], [2.081, 5.138, 10.885], [9.459, 4.571, 11.961], [3.848, 6.578, 9.824], [6.554, 2.952, 10.424], [5.31, 1.259, 7.157], [0.48, 10.253, 5.501], [3.863, 1.987, 10.06], [3.064, 2.584, 8.723], [1.397, 0.144, 10.033], [2.735, 8.592, 11.121], [2.675, 5.5, 9.358], [8.123, 7.92, 12.455], [8.805, 5.44, 16.95], [2.323, 10.096, 16.175], [4.177, 2.36, 20.674], [1.87, 9.245, 22.714], [9.457, 7.534, 13.256], [8.862, 8.645, 20.587], [2.15, 0.631, 18.7], [8.869, 9.245, 22.713], [0.919, 9.161, 15.243], [3.42, 9.465, 18.67], [3.621, 8.919, 24.527], [3.458, 10.453, 20.849], [10.22, 6.249, 16.605], [7.288, 10.296, 20.971], [1.866, 1.273, 22.513], [0.322, 3.468, 18.487], [1.377, 5.357, 18.453], [4.016, 5.266, 20.528], [5.369, 3.994, 22.713], [5.099, 8.9, 19.764], [8.87, 3.997, 22.716], [5.556, 6.869, 20.418], [10.237, 10.297, 20.89], [3.619, 1.226, 24.467], [0.118, 6.478, 24.478], [3.621, 10.358, 22.996], [4.767, 1.027, 15.697], [7.12, 6.477, 24.472], [1.871, 3.997, 22.711], [3.885, 10.346, 13.505], [7.32, 7.625, 19.868], [10.211, 7.442, 19.917], [5.427, 0.564, 20.377], [0.122, 3.667, 24.526], [6.747, 5.188, 20.84], [5.369, 7.773, 24.103], [0.119, 10.36, 22.997], [5.599, 3.671, 20.162], [7.118, 3.667, 24.528], [2.407, 3.238, 19.042], [0.119, 8.921, 24.526], [8.867, 1.273, 22.516], [1.155, 3.027, 16.749], [3.439, 5.238, 18.504], [5.06, 6.495, 18.522], [1.38, 7.274, 14.617], [8.941, 1.245, 20.221], [0.579, 7.222, 18.223], [8.869, 7.773, 24.104], [8.871, 6.524, 22.519], [3.621, 6.477, 24.475], [5.369, 2.522, 24.102], [5.367, 1.272, 22.516], [0.119, 1.227, 24.469], [2.241, 1.698, 20.411], [7.118, 8.918, 24.527], [4.848, 3.743, 18.311], [5.367, 6.52, 22.519], [2.446, 7.727, 18.609], [8.87, 2.522, 24.102], [1.869, 7.774, 24.107], [4.794, 0.716, 18.503], [6.942, 2.159, 20.119], [0.12, 5.112, 23.004], [5.37, 9.244, 22.711], [3.62, 5.111, 23.002], [7.12, 1.226, 24.474], [9.204, 0.074, 17.151], [7.12, 5.109, 23.001], [1.868, 6.524, 22.522], [1.87, 2.522, 24.099], [7.121, 10.36, 23.0], [3.619, 3.668, 24.527], [10.412, 8.906, 17.095], [5.605, 8.778, 14.531], [9.407, 1.769, 18.252], [0.204, 2.46, 20.336], [6.047, 0.589, 13.957], [3.994, 9.62, 15.376], [0.944, 7.524, 12.313], [2.504, 0.467, 11.939], [9.188, 4.648, 18.322], [3.42, 2.054, 17.115], [9.254, 3.306, 10.897], [7.874, 9.572, 12.628], [7.48, 10.07, 16.449], [0.736, 4.697, 15.045], [5.425, 3.747, 14.652], [4.496, 8.857, 17.106], [9.917, 0.891, 12.694], [7.407, 3.884, 14.401], [8.593, 9.867, 18.96], [7.619, 6.513, 17.042], [6.549, 8.334, 17.605], [1.261, 9.568, 13.331]]}, "structure_after_r2SCAN": {"cell_angstrom": [10.5, 10.5, 30.0], "elements": "Si O O O O Si Si O O O Si O Si O O Si Si O Si Si O O O O O O O Si O O Si O O O O O O O Si O Si Si O O Si O Si O O O O Si O O O O Si O O O Si O O Si O O Si O O Si Si Si O O O O Hf O O Hf Hf O O O O O Hf O O O O O Hf O O O Hf O O O O O O Hf O O Hf Hf Hf O O O O O Hf O O Hf Hf Hf O O Hf O O Hf O O O O Hf Hf O O Hf O Hf O Hf Hf O Hf Hf O O O O O Th Mg Th Th O Th O O O Th O O O Mg O O Th O", "tags": "1111101001001000110101010100110100111100100110101001001000011110010110111121112112111211121211222122111121221212211111122222212121221122221222221111111111111111111111", "positions_angstrom": [[5.0, 2.526, 11.05], [4.594, 7.226, 12.285], [8.019, 7.448, 10.943], [-0.208, 2.65, 14.207], [8.347, 3.99, 15.762], [1.683, 9.349, 6.195], [9.119, 6.809, 9.909], [3.358, 4.165, 8.791], [4.925, 0.256, 5.953], [9.811, 5.738, 10.901], [9.61, 0.079, 6.379], [5.833, 0.377, 8.419], [2.758, 4.03, 11.967], [0.012, 7.313, 9.071], [5.95, 8.423, 5.623], [5.747, 9.278, 8.689], [8.044, 2.231, 10.274], [0.25, 4.849, 12.835], [7.364, 8.308, 6.467], [4.076, 4.519, 14.677], [2.105, 6.207, 8.038], [2.065, 2.609, 12.033], [8.967, 1.576, 6.201], [9.674, 0.135, 15.137], [4.511, 8.769, 7.744], [5.283, 8.802, 10.186], [7.072, 8.589, 8.051], [4.584, 9.181, 6.15], [5.008, 1.441, 12.214], [8.217, 0.668, 10.695], [1.116, 0.447, 8.5], [2.86, 4.641, 13.5], [8.209, 4.13, 6.892], [3.106, 8.949, 5.472], [6.918, 7.043, 13.344], [7.789, 1.661, 14.04], [4.333, 3.942, 11.501], [3.036, 4.323, 15.972], [8.014, 2.541, 7.123], [8.266, 6.064, 8.792], [5.364, 7.184, 13.71], [0.682, 6.831, 7.667], [0.907, 7.991, 6.588], [10.004, 8.992, 11.202], [4.142, 7.768, 10.812], [1.533, 2.036, 8.485], [9.402, 1.36, 14.028], [8.243, 2.182, 8.695], [8.098, 4.599, 12.839], [2.145, 10.183, 7.507], [6.48, 2.259, 6.716], [9.042, 10.182, 11.677], [10.131, 0.107, 7.937], [10.202, 5.732, 7.011], [4.77, 5.992, 14.635], [7.892, 6.78, 6.298], [8.597, 5.654, 7.242], [3.987, 2.076, 7.525], [8.492, 9.428, 6.06], [2.042, 5.12, 10.855], [9.392, 4.487, 11.954], [3.886, 6.524, 9.807], [6.509, 2.752, 10.517], [5.31, 1.259, 7.157], [0.48, 10.253, 5.501], [3.827, 1.9, 10.028], [3.064, 2.584, 8.723], [1.334, 0.059, 10.018], [2.7, 8.45, 11.109], [2.675, 5.5, 9.358], [8.074, 7.822, 12.558], [8.307, 5.289, 16.675], [1.805, 9.68, 16.196], [3.432, 2.028, 20.404], [1.121, 8.937, 22.471], [9.441, 7.603, 13.4], [8.15, 8.384, 20.32], [1.474, 0.448, 18.495], [8.119, 8.937, 22.47], [0.408, 8.779, 15.137], [2.638, 9.132, 18.334], [2.871, 8.611, 24.284], [2.706, 10.161, 20.633], [9.567, 6.207, 16.105], [6.535, 9.956, 20.728], [1.116, 0.964, 22.27], [-0.307, 3.193, 18.197], [0.929, 5.101, 17.536], [3.353, 5.0, 20.287], [4.62, 3.685, 22.47], [4.29, 8.546, 19.542], [8.121, 3.689, 22.473], [4.866, 6.598, 20.144], [9.51, 10.041, 20.679], [2.869, 0.918, 24.224], [-0.631, 6.17, 24.234], [2.871, 10.05, 22.753], [4.129, 0.732, 15.507], [6.37, 6.169, 24.229], [1.121, 3.689, 22.468], [3.851, 9.942, 13.265], [6.625, 7.363, 19.548], [9.529, 7.213, 19.701], [4.663, 0.186, 20.135], [-0.628, 3.359, 24.283], [6.06, 4.882, 20.63], [4.62, 7.464, 23.86], [-0.631, 10.052, 22.754], [4.887, 3.344, 20.024], [6.368, 3.359, 24.285], [1.586, 3.168, 19.026], [-0.631, 8.612, 24.283], [8.118, 0.965, 22.273], [0.713, 2.626, 16.594], [2.845, 4.942, 18.241], [4.448, 6.18, 18.246], [1.242, 6.996, 14.594], [8.214, 0.989, 19.97], [-0.147, 6.83, 17.988], [8.119, 7.465, 23.86], [8.121, 6.216, 22.276], [2.871, 6.169, 24.232], [4.619, 2.213, 23.859], [4.617, 0.964, 22.273], [-0.631, 0.919, 24.226], [1.479, 1.45, 20.212], [6.368, 8.61, 24.284], [4.172, 3.387, 18.171], [4.618, 6.212, 22.276], [1.681, 7.401, 18.514], [8.12, 2.214, 23.859], [1.119, 7.466, 23.864], [4.144, 0.304, 18.254], [6.224, 1.838, 19.909], [-0.63, 4.804, 22.761], [4.621, 8.935, 22.468], [2.871, 4.802, 22.758], [6.37, 0.918, 24.23], [8.674, -0.153, 16.944], [6.37, 4.801, 22.758], [1.118, 6.216, 22.279], [1.12, 2.214, 23.856], [6.371, 10.052, 22.756], [2.87, 3.36, 24.284], [9.841, 8.639, 16.989], [5.293, 8.46, 14.706], [8.758, 1.584, 17.99], [-0.561, 2.217, 20.097], [5.779, 0.344, 14.033], [3.427, 9.283, 15.111], [0.914, 7.347, 12.263], [2.386, 0.34, 11.914], [8.96, 4.866, 18.159], [2.85, 1.739, 16.937], [9.18, 3.181, 10.958], [7.794, 9.47, 12.588], [6.966, 9.942, 16.154], [0.544, 4.584, 15.046], [5.22, 3.416, 14.526], [3.819, 8.424, 16.881], [9.896, 0.687, 12.622], [7.209, 3.623, 14.216], [7.939, 9.683, 18.724], [7.02, 6.231, 16.768], [5.879, 8.052, 17.263], [1.235, 9.341, 13.392]]}, "run_times": ["melt and quench of 2 cells with the learned potential PET-MAD, 64 runs (166 atoms): 3,061 to 6,061 s each on 4 vCPUs (AMD EPYC, Intel Xeon).", "r²SCAN relaxation, 127 runs (166 atoms): 162 to 914 s each on 16 vCPUs (AMD EPYC, Intel Xeon).", "HSE06 single point, 4 runs (166 atoms): 492 to 948 s each on 16 vCPUs (AMD EPYC, Intel Xeon)."]}